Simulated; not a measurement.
{"formula": "YAgAuSi2", "space_group": "I-4m2", "property": "Bader charges", "method": {"name": "r²SCAN, with Bader's analysis of the density", "program": "our DFT code", "known_error": "In our tests on over 100 crystals, our DFT code's and VASP's mean charges of an element differed by 0.01 e in the median, and by about 0.3 e at most, in perchlorates, where our DFT code's match a calculation with all the electrons."}, "notes": ["A Bader charge is not an oxidation state: in a salt it's usually smaller, and in an alloy it also counts how the atoms share the space.", "Our own script averages the atoms' charges, and gives any maximum of the density on a bond between two like atoms of a non-metal or metalloid to those atoms.", "Electrons between the atoms, as in an electride, count as an atom's unless the density has a maximum there.", "The values leave out spin–orbit coupling."], "values": {"mean_charges_e": {"Y": 1.75, "Ag": -0.31, "Au": -1.01, "Si": -0.21}, "mean_basin_volumes_Å3": {"Y": 15.9, "Ag": 18.1, "Au": 22.6, "Si": 17.4}}, "structure": {"cell": {"a": 4.177, "c": 10.484}, "sites": [["Y", "2a", 0, 0, 0], ["Ag", "2c", 0, 0.5, 0.25], ["Au", "2d", 0, 0.5, 0.75], ["Si", "4e", 0, 0, 0.3911]], "relaxed_in": "r²SCAN", "starting_structure": "a calculated one from the Open Quantum Materials Database"}, "ground_state": {"method": "r²SCAN", "program": "our DFT code", "energy_above_hull_meV_per_atom": 31, "magnetic_order": "none"}, "run_times": {"this_property": ["Our DFT code, r²SCAN single point with Bader charges (5 atoms, 972 k-points): 13 s on 4 vCPUs (AMD EPYC)."]}}